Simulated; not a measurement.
{"formula": "BiSn4S7", "space_group": "Cm", "property": "Mössbauer parameters", "of": {"nucleus": "119Sn"}, "method": {"name": "r²SCAN+rVV10", "program": "dft", "known_error": "In our tests its isomer shifts missed 27 measured ones by 0.12 mm/s on average, and its splittings were typically a quarter off, and too large for tin(II)."}, "notes": ["The parameters are for atoms at rest. Velocities are for the γ ray of 23.87 keV. The splitting has the sign of eQVzz, for the excited level's tabulated quadrupole moment Q of −132 mb (Stone, IAEA, INDC(NDS)-0833, 2021). A site's number counts its element's sites in the structure's order.", "The isomer shift is against CaSnO₃ or SnO₂, from the density at the nucleus by a straight line that is fitted to the measured shifts of 27 sites. How well it ranks similar crystals hasn't been tested.", "Spin–orbit coupling is left out, which can move the gradients at and beside Bi and Sn. In our tests it moved some heavy elements' by next to nothing, and Bi's in Bi₂Se₃ by over half.", "Where the asymmetry is near 1, the signs and Vzz's axis say little."], "values": {"sites": {"Sn1": {"isomer_shift_mm_per_s": 1.64, "quadrupole_splitting_mm_per_s": 0.42, "Vzz_1e21_V_per_m2": -4.54, "asymmetry": 0.82, "Vzz_axis": "at 12° to its shortest bond (to S)"}, "Sn2": {"isomer_shift_mm_per_s": 2.16, "quadrupole_splitting_mm_per_s": -0.19, "Vzz_1e21_V_per_m2": 2.31, "asymmetry": 0.18, "Vzz_axis": "at 47° to its shortest bond (to S)"}, "Sn3": {"isomer_shift_mm_per_s": 3.66, "quadrupole_splitting_mm_per_s": 0.93, "Vzz_1e21_V_per_m2": -10.7, "asymmetry": 0.5, "Vzz_axis": "at 54° to its shortest bond (to S)"}, "Sn4": {"isomer_shift_mm_per_s": 3.55, "quadrupole_splitting_mm_per_s": 1.07, "Vzz_1e21_V_per_m2": -12.8, "asymmetry": 0.13, "Vzz_axis": "at 33° to its shortest bond (to S)"}}, "mean_isomer_shift_mm_per_s": 2.75}, "structure": {"cell": {"a": 12.452, "b": 3.951, "c": 12.224, "beta": 104.41}, "sites": [["Bi", "2a", 0, 0, 0], ["Sn", "2a", 0.138, 0, 0.4342], ["Sn", "2a", 0.2448, 0, 0.8559], ["Sn", "2a", 0.4763, 0, 0.6258], ["Sn", "2a", 0.8125, 0, 0.2689], ["S", "2a", 0.1273, 0, 0.6422], ["S", "2a", 0.1587, 0, 0.2338], ["S", "2a", 0.3759, 0, 0.0598], ["S", "2a", 0.4925, 0, 0.4059], ["S", "2a", 0.6179, 0, 0.8986], ["S", "2a", 0.7837, 0, 0.4767], ["S", "2a", 0.8601, 0, 0.7974]], "relaxed_in": "r²SCAN+rVV10", "starting_structure": "a calculated one from the Alexandria database"}, "ground_state": {"method": "r²SCAN+rVV10", "program": "dft", "energy_above_hull_meV_per_atom": 54, "magnetic_order": "none"}, "notes_on_the_results": {"notes": ["By Löwdin's projections, Sn1's valence shell holds 1.30 s and 1.92 p electrons, of which the p orbital along the axis of Vzz holds 0.65 electrons, and the two across it 0.64 each on average; Sn3's valence shell holds 1.88 s and 1.65 p electrons, of which the p orbital along the axis of Vzz holds 0.63 electrons, and the two across it 0.51 each on average; Sn4's valence shell holds 1.85 s and 1.69 p electrons, of which the p orbital along the axis of Vzz holds 0.66 electrons, and the two across it 0.51 each on average. These counts move charge from anions to cations, so they compare only between sites with like neighbours, and to about 0.03 electron. In our tests an imbalance of under 0.2 electron followed the gradient poorly. In a few test crystals an s electron was worth about +3.6 mm/s of shift, and a p electron −0.4."]}, "run_times": {"this_property": ["r²SCAN+rVV10 single point with electric field gradients, 2 runs (12 atoms): 28 s (320 k-points) and 43 s (750 k-points) on 16 vCPUs (AMD EPYC).", "r²SCAN+rVV10 single point (12 atoms, 320 k-points): 32 s on 16 vCPUs (AMD EPYC).", "Together these used 27 vCPU-minutes."]}}